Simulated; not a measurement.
{"formula": "Sc8C2O", "space_group": "C2/m", "property": "relaxed structure and formation energy", "method": {"name": "r²SCAN", "program": "dft", "known_error": "On alloys and other crystals with few anions or none in our tests, it missed measured formation enthalpies by 0.05 eV per atom and volumes by 1.5% on average. Its competing phases and elements may have used any of our builds. Put on one zero, their energies agreed within 0.13 meV per atom in nine of ten, but about one magnetic run in fifty ended in another state."}, "notes": ["The hull is built from a list of measured and predicted phases of these elements, in the same method. Most of those were relaxed by a learned potential and then loosely by DFT, which in a few left the potential's cell as it was.", "In our tests the cohesive energies of 22 transition metals missed by 0.4 eV per atom on average, and a compound carries its elements' errors in proportion.", "The states at the Fermi level are averaged over about 0.1 eV.", "A label such as Sc1 counts that element's sites, in the structure's order.", "The formation energy is relative to hcp Sc (ferromagnetic in r²SCAN, unlike the real metal; the moments lower that metal by about 40 meV per Sc atom), graphite and O₂ molecules.", "Our list of phases has no other structure of this formula, so none was compared."], "caution": "Some of these results are doubtful; see the notes after them.", "structure": {"cell": {"a": 11.241, "b": 6.651, "c": 5.616, "beta": 107.5}, "sites": [["Sc", "4i", 0.1256, 0, 0.7605], ["Sc", "4i", 0.3722, 0, 0.2651], ["Sc", "8j", 0.132, 0.2411, 0.2657], ["C", "4i", 0.2505, 0, 0.5098], ["O", "2a", 0, 0, 0]], "relaxed_in": "r²SCAN", "before_relaxation": {"source": "a calculated one from the Alexandria database", "space_group": "C2/m", "cell": {"a": 11.24, "b": 6.67, "c": 5.597, "beta": 107.92}, "sites": [["Sc", "4i", 0.1248, 0, 0.7599], ["Sc", "4i", 0.3737, 0, 0.2654], ["Sc", "8j", 0.1313, 0.2404, 0.2613], ["C", "4i", 0.2511, 0, 0.5087], ["O", "2a", 0, 0, 0]]}}, "values": {"formation_energy_eV_per_atom": -0.848, "energy_above_hull_meV_per_atom": 91, "cohesive_energy_eV_per_atom": 5.42, "band_gap_eV": 0.0, "states_at_fermi_level_per_eV_per_atom": 0.43, "unenhanced_sommerfeld_coefficient_mJ_per_K2_per_mol_of_atoms": 1.0, "density_g_per_cm3": 3.31, "volume_Å3_per_atom": 18.2, "magnetic_order": "antiferromagnetic", "kind_of_order_is_decided_in_this_method": false, "net_moment_μB_per_formula_unit": 0.0, "dimensions_of_bonding": 3, "is_polar": false, "nearest_neighbours_Å": {"Sc–C": 2.21, "Sc–O": 2.22}, "neighbours": {"Sc1": "1 O at 2.22 Å, 1 C at 2.27 Å (O–Sc–C 179°) and 12 Sc at 3.23 to 3.40 Å", "Sc2": "1 C at 2.21 Å and 12 Sc at 3.14 to 3.43 Å", "Sc3": "2 C at 2.26 and 2.30 Å, 1 O at 2.38 Å and 12 Sc at 3.13 to 3.52 Å", "C": "6 Sc at 2.21 to 2.30 Å [CSc₆ octahedron, angles 86 to 97°]", "O": "6 Sc (2 at 2.22 and 4 at 2.38 Å) [OSc₆ octahedron, angles 85 to 95°]"}, "lowest_mixture_of_other_formulas": [{"formula": "Sc2CO", "space_group": "I4_1/amd", "share_of_atoms": 0.364, "formation_energy_eV_per_atom": -2.146, "structure_is_from": "our own calculations"}, {"formula": "Sc", "share_of_atoms": 0.364}, {"formula": "Sc2C", "space_group": "R-3m", "share_of_atoms": 0.273, "formation_energy_eV_per_atom": -0.579, "structure_is_by_analogy": true}], "energy_above_that_mixture_meV_per_atom": 91}, "notes_on_the_results": {"notes": ["DFT reaches this structure both by itself and after a learned potential has taken the relaxation's first steps. No distortion of lower symmetry was looked for, except any that an order of spins or orbitals brings, so the crystal may be unstable against one.", "Through its 1 C and 1 O, Sc1 shares corners with 10 Sc (Sc–C/O–Sc 89 to 180°). Through its 1 C, Sc2 shares corners with 5 Sc (Sc–C–Sc 89 to 180°). Through its 2 C and 1 O, Sc3 shares edges with 2 Sc, and corners with 11 Sc (Sc–C/O–Sc 89 to 180°).", "The magnetic order is undecided, since the lowest states are too close to rank with confidence. DFT often gives a metal weak moments that the real one lacks, so this one's may not be real."]}, "run_times": {"relaxation_and_ground_state": ["The learned potential PET-MAD, first guess at the structure, which DFT may not use (11 atoms): 13 s on 4 vCPUs (AMD EPYC).", "r²SCAN single point, 3 runs (11 atoms): from 12 s (180 k-points, light settings) to 25 s (48 k-points, spin-polarised) on 4 vCPUs (AMD EPYC), summing to 59 s.", "r²SCAN single point, 31 runs (spin-polarised): from 7 s (11 atoms, 180 k-points, light settings) to 69 s (22 atoms, 98 k-points, light settings) on 16 vCPUs (AMD EPYC), summing to 15 min.", "r²SCAN relaxation, 3 runs (spin-polarised): from 13 s (11 atoms, 64 k-points, 3 steps) to 44 s (11 atoms, 216 k-points, 7 steps) on 16 vCPUs (AMD EPYC), summing to 1.7 min.", "r²SCAN single point with band energies (22 atoms, 240 k-points, bands at 171 k-points, spin-polarised): 1.8 min on 16 vCPUs (AMD EPYC).", "Together these used 5.0 vCPU-hours."]}}